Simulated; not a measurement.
{"material": "Al0.75Sc0.25N with Hf on 6.25% of the cation sites and compensating vacancies on 2.08% of the cation sites, stress-free", "series": ["Wurtzites with 3 Hf on cation sites and 1 cation vacancy, in a cell of 48 formula units, stress-free: the host changes", "Al0.75Sc0.25N with 3 X on cation sites and 1 cation vacancy, in a cell of 48 formula units, stress-free: the element X changes", "Al0.75Sc0.25N with 3n Hf on cation sites and n cation vacancies, in a cell of 48 formula units, stress-free: the number n changes"], "method": "Plane-wave PAW DFT in our DFT code, with static nuclei, in a neutral periodic cell of 48 formula units, Al32Sc12Hf3N48. Structures were searched with the learned potential PET-MAD, which also proposed the steps, and relaxed on r²SCAN+rVV10's forces at the k-point (¼, ¼, ¼). Values in r²SCAN, PBEsol and LDA are each relaxed again in that functional, on its own lattice, and HSE06's are single points on the r²SCAN+rVV10 structures. Energies, gaps and charges are taken on four k-points that include Γ, after a search for lower electronic states, which also tries spin in the main method, and in the others if the gap is narrow. A gap is between the last filled and the first empty level there, a defect's included. The smooth cutoff is centred at 570 eV, or 510 eV in HSE06. The cell's size and c/a are free, and it keeps its hexagonal shape. The cations are in one fixed quasi-random arrangement. Coordinations are Hoppe's effective ones, with their weighted bond lengths. The dopants' and vacancies' sites aren't searched again in the reversed state, so it can differ in energy. Uniform reversal is a climbing elastic band on which the columns of atoms along c are held in step. The atoms are otherwise free. A barrier is its top over the starting state. That top wasn't tested for a second unstable direction, so a lower way may lie beside it. The polarisation is half the charge that a reversal moves along c, by Berry phases. Those phases, and the images' and the reversed state's energies, are at (¼, ¼, ¼). The steepest slope is the field along c at which the band's own path would run downhill throughout. Nothing is relaxed in a field, so it only estimates the intrinsic coercive field. Real films switch by nuclei and moving walls, at lower fields. The free path holds no atoms, and its barrier depends on the cell's size. It was searched with PET-MAD, on which its way between the saddles rests. The other methods have only the saddle that is highest in the main one.", "known_errors": ["The checks against measurements give mean differences, for r²SCAN+rVV10 unless another method is named. Our marks were set beforehand. A value's is in brackets, and changes between compositions or stresses have to be within 50% of their size, with 80% going the right way.", "The polarisation, against the remanent one of AlScN, AlBN, AlYN, AlGdN, GaScN and ZnMgO films: 7% off on 15 values (mark 10%); the changes are 37% off; 6 of 6 go the right way. This met our marks.", "The steepest slope of a uniform reversal's energy against its polarisation, in stress-free cells, against alloy films' coercive fields: 4.0 times as large on 9 values (mark 50%). This missed our marks. In clamped AlScN it's 6 times. Films switch by nuclei and moving walls.", "That slope's relative changes, against those of coercive fields: the changes are 39% off; 12 of 14 go the right way. This met our marks.", "Barriers have no measured values. Other dopants weren't checked, nor the effects of vacancies.", "VASP's r²SCAN+rVV10 differs by 1% on 6 barriers (of 228 meV per formula unit on average).", "In undoped crystals, on 24 barriers (of 409 meV per formula unit on average), the differences from the RPA are 3% for r²SCAN+rVV10, 4% for r²SCAN, 8% for PBEsol, 4% for LDA and 2% for HSE06.", "The free path is searched twice, the second time harder, and the lower sound one is kept. ", "Our DFT code warns that the Berry phases' mesh is coarse, but 2×2×4 k-points changed 7 polarisations by 0.2% at most.", "Another quasi-random arrangement of the dopants changed 12 uniform barriers by 4% on average, and 19 meV per formula unit at most."], "starting_state": {"r²SCAN+rVV10": {"a_A": 3.274, "c_A": 4.925, "c_over_a": 1.505, "mean_u": 0.404, "least_and_most_buckling_of_a_column_A": [0.06, 0.59], "volume_per_cation_site_A3": 22.85, "by_element": {"Al": {"coordination": 4.0, "bond_A": 1.901, "bader_charge_e": 2.5}, "Sc": {"coordination": 4.0, "bond_A": 2.085, "bader_charge_e": 1.89}, "Hf": {"coordination": 4.5, "bond_A": 2.086, "bader_charge_e": 2.36}, "N": {"coordination": 3.7, "bond_A": 1.942, "bader_charge_e": -2.28}}}, "gap_eV": {"r²SCAN+rVV10": 2.86, "HSE06": 3.69}}, "uniform_reversal": {"by the layered hexagonal structure": {"motion": "Each buckled layer flattens, and buckles the other way.", "barrier_meV_per_formula_unit": {"r²SCAN+rVV10": 84.8, "r²SCAN": 93.2, "PBEsol": 55.4, "LDA": 50.8, "HSE06": 82.8}, "polarisation_uC_per_cm2": {"r²SCAN+rVV10": 101.7, "r²SCAN": 102.7, "PBEsol": 99.2, "LDA": 99.4}, "steepest_slope_as_a_field_there_and_back_MV_per_cm": {"r²SCAN+rVV10": [13.1, 12.1], "r²SCAN": [14.1, 13.1], "PBEsol": [9.1, 8.5], "LDA": [8.7, 8.0]}, "reversed_state's_energy_meV_per_formula_unit": {"r²SCAN+rVV10": 9.5, "r²SCAN": 9.0, "PBEsol": 8.4, "LDA": 9.2}, "r²SCAN+rVV10": {"anions'_mean_travel_against_the_cations_A": 0.958, "effective_charge_of_an_anion_over_that_travel_e": -3.03, "images": {"charge_switched_uC_per_cm2": [0.0, 6.8, 16.5, 30.9, 51.3, 79.4, 106.3, 129.1, 154.8, 173.8, 187.3, 196.4, 203.3], "energy_meV_per_formula_unit": [0.0, 5.6, 22.4, 48.1, 72.5, 81.7, 81.9, 84.3, 74.5, 51.7, 29.1, 14.8, 9.5], "largest_force_left_eV_per_A": 0.05}}, "top": {"r²SCAN+rVV10": {"a_A": 3.406, "c_A": 4.367, "c_over_a": 1.282, "mean_u": 0.5244, "least_and_most_buckling_of_a_column_A": [-0.13, 0.02], "volume_per_cation_site_A3": 21.94, "by_element": {"Al": {"coordination": 4.2, "bond_A": 1.949, "bader_charge_e": 2.51}, "Sc": {"coordination": 4.6, "bond_A": 2.104, "bader_charge_e": 1.88}, "Hf": {"coordination": 4.7, "bond_A": 2.082, "bader_charge_e": 2.35}, "N": {"coordination": 4.2, "bond_A": 1.988, "bader_charge_e": -2.29}}}, "gap_eV": {"r²SCAN+rVV10": 2.2, "HSE06": 3.02}}}}, "lowest_free_path_found": {"search": "PET-MAD relaxed 10 paths, towards 1 reversed state. The one that was kept, by its r²SCAN+rVV10 top, began as the route by the layered hexagonal structure, taken by single columns. It has 15 high summits in PET-MAD, of which r²SCAN+rVV10 refined 1.", "barrier_meV_per_formula_unit": {"r²SCAN+rVV10": 52.9, "r²SCAN": 52.9, "PBEsol": 46.3, "LDA": 45.9, "HSE06": 50.1}, "r²SCAN+rVV10": {"barrier_eV_per_cell": 2.54, "barrier_over_the_lowest_uniform_one": 0.62, "columns_at_the_top": {"under a fifth of the way": 14, "on their way": 1, "over four fifths of the way": 9}}, "top": {"r²SCAN+rVV10": {"a_A": 3.309, "c_A": 4.821, "c_over_a": 1.457, "mean_u": 0.4822, "least_and_most_buckling_of_a_column_A": [-0.52, 0.53], "volume_per_cation_site_A3": 22.85, "by_element": {"Al": {"coordination": 3.9, "bond_A": 1.899, "bader_charge_e": 2.5}, "Sc": {"coordination": 4.2, "bond_A": 2.098, "bader_charge_e": 1.9}, "Hf": {"coordination": 4.6, "bond_A": 2.096, "bader_charge_e": 2.37}, "N": {"coordination": 3.7, "bond_A": 1.942, "bader_charge_e": -2.29}}}, "gap_eV": {"r²SCAN+rVV10": 2.78, "HSE06": 3.6}}}, "changes": {"from": "AlN with Sc on 25% of the cation sites, stress-free", "the barrier to uniform reversal by the layered hexagonal structure, in meV per formula unit": {"r²SCAN+rVV10": -32.6, "r²SCAN": -33.6, "PBEsol": -30.0, "LDA": -29.0, "HSE06": -32.5, "methods_agree_on_the_sign": "yes"}, "the barrier on the lowest free path found, in meV per formula unit": {"r²SCAN+rVV10": -22.3, "r²SCAN": -20.3, "PBEsol": -25.1, "LDA": -27.5, "HSE06": -22.2, "methods_agree_on_the_sign": "yes"}, "the polarisation that reverses by the layered hexagonal structure, in μC/cm²": {"r²SCAN+rVV10": -15.2, "r²SCAN": -14.6, "PBEsol": -16.4, "LDA": -17.2, "methods_agree_on_the_sign": "yes"}}, "r²SCAN+rVV10_structure_at_the_top_by_the_layered_hexagonal_structure": {"cell_A": [[10.218, 0.0, 0.0], [0.0, 11.799, 0.0], [0.0, 0.0, 8.734]], "fractional_positions": {"Al": "0.9978 0.0029 0.9688; 0.1562 0.2519 0.9691; 0.0005 0.1621 0.2182; 0.1679 0.4094 0.2126; 0.9973 0.0010 0.4677; 0.1585 0.2496 0.4654; 0.9976 0.1630 0.7178; 0.1624 0.4150 0.7204; 0.0009 0.4960 0.9705; 0.1601 0.9234 0.2209; 0.0065 0.4925 0.4659; 0.1644 0.7552 0.4728; 0.9972 0.6673 0.7106; 0.1580 0.9189 0.7143; 0.3272 0.1699 0.2167; 0.4989 0.4119 0.2326; 0.5011 0.2430 0.4597; 0.3295 0.4967 0.9655; 0.5062 0.7535 0.9664; 0.5017 0.9209 0.2205; 0.5026 0.7620 0.4748; 0.5047 0.9189 0.7169; 0.8384 0.2433 0.9728; 0.6695 0.1604 0.2254; 0.6715 0.9977 0.4665; 0.8391 0.2360 0.4656; 0.6706 0.1592 0.7103; 0.8333 0.7534 0.9580; 0.8374 0.9212 0.2222; 0.8329 0.7613 0.4828; 0.6712 0.6756 0.7032; 0.8380 0.9204 0.7157", "Sc": "0.1596 0.7527 0.9644; 0.3284 0.9998 0.9715; 0.5041 0.2510 0.9764; 0.3303 0.9992 0.4690; 0.3277 0.1729 0.7189; 0.5108 0.4165 0.6930; 0.3375 0.6689 0.2191; 0.3276 0.4956 0.4660; 0.3365 0.6703 0.7195; 0.6736 0.9965 0.9729; 0.8297 0.4063 0.2391; 0.6655 0.6682 0.2553", "Hf": "0.9964 0.6680 0.2299; 0.8359 0.4135 0.7073; 0.6663 0.5081 0.9795", "N": "0.9989 0.0022 0.2327; 0.1605 0.2482 0.2298; 0.0028 0.1601 0.4824; 0.1569 0.4077 0.4840; 0.9995 0.0020 0.7330; 0.1469 0.2559 0.7344; 0.9990 0.1646 0.9831; 0.1624 0.4163 0.9794; 0.0114 0.4936 0.2329; 0.1621 0.7625 0.2367; 0.0007 0.6625 0.4836; 0.1507 0.9139 0.4801; 0.0075 0.5069 0.7325; 0.1518 0.7569 0.7255; 0.9840 0.6581 0.9819; 0.1522 0.9226 0.9856; 0.3302 0.0028 0.2290; 0.5010 0.2410 0.2329; 0.3267 0.1759 0.4752; 0.4906 0.3998 0.4668; 0.3295 0.9902 0.7279; 0.5149 0.2410 0.7270; 0.3186 0.1762 0.9851; 0.4916 0.4238 0.9892; 0.3289 0.4887 0.2230; 0.4997 0.7646 0.2373; 0.3328 0.6824 0.4809; 0.5102 0.9211 0.4833; 0.3243 0.4929 0.7337; 0.5124 0.7590 0.7328; 0.3426 0.6647 0.9778; 0.4997 0.9104 0.9849; 0.6695 0.9972 0.2368; 0.8352 0.2309 0.2359; 0.6692 0.1612 0.4760; 0.8624 0.3953 0.4800; 0.6711 0.9977 0.7262; 0.8322 0.2349 0.7310; 0.6805 0.1685 0.9896; 0.8440 0.4070 0.9796; 0.6589 0.4943 0.2182; 0.8366 0.7647 0.2439; 0.6682 0.6946 0.4881; 0.8373 0.9231 0.4848; 0.6778 0.5158 0.7357; 0.8394 0.7552 0.7247; 0.6707 0.6826 0.9799; 0.8485 0.9104 0.9828"}}, "run_times": ["one route's r²SCAN+rVV10 relaxations and elastic bands in our DFT code, with starts and steps from PET-MAD (95 atoms): 740 s on 8 vCPUs (AMD EPYC).", "a search for paths with PET-MAD, and its r²SCAN+rVV10 saddles in our DFT code, 2 runs (95 atoms): 2,339 to 6,278 s each on 16 vCPUs (AMD EPYC).", "r²SCAN+rVV10 single points in our DFT code, with a search for lower electronic states and Bader charges (95 atoms): 551 s on 16 vCPUs (AMD EPYC).", "the phases, bands and saddle relaxed again in r²SCAN, in our DFT code, with steps from PET-MAD (95 atoms): 704 s on 8 vCPUs (AMD EPYC).", "r²SCAN single points in our DFT code, with a search for lower electronic states (95 atoms): 215 s on 16 vCPUs (AMD EPYC).", "the phases, bands and saddle relaxed again in PBEsol, in our DFT code, with steps from PET-MAD (95 atoms): 463 s on 8 vCPUs (AMD EPYC).", "PBEsol single points in our DFT code, with a search for lower electronic states (95 atoms): 52 s on 16 vCPUs (AMD EPYC).", "the phases, bands and saddle relaxed again in LDA, in our DFT code, with steps from PET-MAD (95 atoms): 628 s on 8 vCPUs (AMD EPYC).", "LDA single points in our DFT code, with a search for lower electronic states (95 atoms): 65 s on 16 vCPUs (AMD EPYC).", "HSE06 single points in our DFT code, with a search for lower electronic states (95 atoms): 54 s on one H200.", "r²SCAN+rVV10 single points in our DFT code, with a search for lower electronic states and Berry phases (95 atoms): 294 s on 16 vCPUs (AMD EPYC).", "r²SCAN single points in our DFT code, with a search for lower electronic states and Berry phases (95 atoms): 294 s on 16 vCPUs (Intel Xeon).", "PBEsol single points in our DFT code, with a search for lower electronic states and Berry phases (95 atoms): 78 s on 16 vCPUs (AMD EPYC).", "LDA single points in our DFT code, with a search for lower electronic states and Berry phases (95 atoms): 83 s on 16 vCPUs (Intel Xeon)."]}